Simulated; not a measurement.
{"formula": "PuIr2", "space_group": "Fd-3m", "property": "magnetic ground state among collinear orders", "method": {"name": "r²SCAN", "program": "dft", "known_error": "On compounds of Ce, Yb and the actinides in our tests, it told rightly whether a magnet has a net moment or is an antiferromagnet in 29 of 41, and gave moments to 30 of 43 that have no magnetic order."}, "notes": ["The moments are spins alone, and a site's is that within a sphere whose radius is about 0.4 of its atom's shortest bond.", "The values with spin–orbit coupling rest on a further run, with no atom moved and the spins started along c. All the others leave it out.", "A partly filled 5f shell has several states in r²SCAN, and a calculation can end in one that is up to 0.1 eV per atom above the lowest, with another gap and another ranking of the magnetic orders. In our tests, r²SCAN's volumes for metals with moments on plutonium ran from 6% too small to 10% too large.", "The moments on plutonium are the spins alone, without the orbital moment, which opposes the spin and is usually as large or larger. The real moments on plutonium, and their order, may be quite different, and in many such metals they vanish. With five 5f electrons plutonium's real moment is about 1 μB at most, and with six it is zero, so a larger spin here doesn't mean a larger real moment.", "The fillings of the 5f orbitals in these states weren't compared, so some of the difference between them may not be a coupling of the spins.", "DFT can miss strong correlation in the 5f bands of plutonium, so the real states at the Fermi level may be quite different.", "r²SCAN can give a metal moments that are too large, or that the real one lacks, and can choose the wrong order."], "caution": "Some of these results are doubtful; see the notes after them.", "structure": {"origin_choice": 2, "cell": {"a": 7.562}, "sites": [["Pu", "8a", 0.125, 0.125, 0.125], ["Ir", "16d", 0.5, 0.5, 0.5]], "relaxed_in": "r²SCAN", "starting_structure": "a measured one from the Crystallography Open Database"}, "values": {"magnetic_order": "antiferromagnetic", "kind_of_order_is_decided_in_this_method": true, "net_moment_μB_per_formula_unit": 0.0, "site_moments_μB": {"Pu": [4.67, -4.67], "Ir": [0.07, -0.07, 0.0]}, "with_spin_orbit": {"sizes_of_spin_moments_μB": {"Pu": 4.42}}, "without_it_on_the_same_k_points": {"sizes_of_spin_moments_μB": {"Pu": 4.66}}, "list_of_orders": [{"order": "the ground state's order (spins opposed in 3/4 of the Pu–Pu pairs at 3.28 Å)", "energy_meV_per_magnetic_atom": -20}, {"order": "spins opposed in 1/4 of the Pu–Pu pairs at 3.28 Å", "energy_meV_per_magnetic_atom": -0.6}, {"order": "parallel spins", "energy_meV_per_magnetic_atom": 0}, {"order": "spins opposed in half of the Pu–Pu pairs at 3.28 Å", "energy_meV_per_magnetic_atom": 20}, {"order": "spins opposed in all of the Pu–Pu pairs at 3.28 Å", "energy_meV_per_magnetic_atom": 60}]}, "ground_state": {"method": "r²SCAN", "program": "dft", "energy_above_hull_meV_per_atom": 0}, "notes_on_the_results": {"notes": ["By their coarse meshes of k-points, the list's energies can be several meV off.", "Spins are opposed in 3/4 of the Pu–Pu pairs at 3.27 Å. The spins form (111) layers 1.1 to 3.3 Å apart, two up and two down.", "This is the lowest state found from five collinear starts. The list's distances and energies, per Pu, are from rougher runs with fewer k-points, on the structure relaxed from parallel spins. With the two compared states relaxed and with the full k-points, this state lies 22 meV per Pu below parallel spins.", "In its magnetic order, a distortion strains the crystal by up to 0.6%, which is averaged out in the structure that is given."]}}